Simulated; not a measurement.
{"formula": "ScCuSi", "space_group": "Pnma", "property": "electric field gradients and quadrupole couplings", "method": {"name": "r²SCAN", "program": "dft", "known_error": "In our tests on 74 crystals, 83 quadrupole couplings of various elements lay typically 10% from the measured ones, and within 25% four times in five, though small ones can be far off."}, "notes": ["The gradients are for atoms at rest. Vzz is the tensor's principal value of largest size. A coupling is the size of eQVzz/h, for the isotope's tabulated quadrupole moment Q (Stone, IAEA, INDC(NDS)-0833, 2021)."], "caution": "Some of these results are doubtful; see the notes after them.", "structure": {"cell": {"a": 6.553, "b": 3.972, "c": 7.163}, "sites": [["Sc", "4c", 0.0065, 0.25, 0.197], ["Cu", "4c", 0.1593, 0.25, 0.5681], ["Si", "4c", 0.2739, 0.25, 0.8938]], "relaxed_in": "r²SCAN", "starting_structure": "a calculated one from the Materials Project"}, "values": {"sites": {"Sc": {"Vzz_1e21_V_per_m2": -1.06, "asymmetry": 0.65, "isotope": "45Sc", "quadrupole_coupling_size_MHz": 5.66, "highest_NQR_line_MHz": 1.16}, "Cu": {"Vzz_1e21_V_per_m2": -1.38, "asymmetry": 0.82, "Vzz_axis": "at 57° to its shortest bond (to Si)", "isotope": "63Cu", "quadrupole_coupling_size_MHz": 7.35, "highest_NQR_line_MHz": 4.07}, "Si": {"Vzz_1e21_V_per_m2": 2.52, "asymmetry": 0.2}}}, "ground_state": {"method": "r²SCAN", "program": "dft", "energy_above_hull_meV_per_atom": 0, "magnetic_order": "none"}, "notes_on_the_results": {"notes": ["By Löwdin's projections, Cu's d orbitals hold 9.68 electrons, and dxy + dx²−y² − (dxz + dyz)/2 − dz² is +0.02, with z along the axis of Vzz. These counts move charge from anions to cations, so they compare only between sites with like neighbours, and to about 0.03 electron. A positive imbalance makes Vzz more positive, but uneven p orbitals, which aren't counted, often outweigh it.", "At Sc and Si, a coarser mesh of k-points may change the gradient by up to a quarter, or by 0.04 × 10²¹ V/m² where it is small.", "Where the asymmetry is near 1, Vzz's sign and axis say little."]}, "run_times": {"this_property": ["r²SCAN single point with electric field gradients (12 atoms, 1,008 k-points): 13 s on 16 vCPUs (AMD EPYC).", "r²SCAN single point with electric field gradients (12 atoms, 450 k-points): 25 s on 4 vCPUs (AMD EPYC).", "r²SCAN single point (12 atoms, 450 k-points): 38 s on 4 vCPUs (AMD EPYC).", "Together these used 7.7 vCPU-minutes."]}}